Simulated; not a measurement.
{"formula": "KSmSe2", "space_group": "R-3m", "property": "electronic permittivity and Born charges", "method": {"name": "HSE06 perturbation theory, with the ions held, on the structure from r²SCAN+rVV10", "program": "our DFT code", "known_error": "In our tests of HSE06 on 19 crystals without moments, the electronic permittivity was typically 2% from the measured one, and at worst 35% too low, but no tested crystal had 4f in the core."}, "notes": ["The indices and the reflectance, at normal incidence, hold well below the gap and above the vibrations, and the polarisability is by Clausius and Mossotti's relation. A single permittivity is a mean over directions, and the single index and the reflectance follow from the mean electronic permittivity. The principal indices are listed lowest first, and the birefringence is their spread.", "Tensors have x along a and y in the plane of a and b, and a Born tensor is that of the atom at its site's listed position, with a row for each direction of the field.", "The structure's stability wasn't tested in HSE06.", "The remaining notes are on the crystal's structure and ground state.", "Sm is calculated as trivalent, with its 4f electrons held in the core, so their moment and levels are left out. Its PAW file is pslibrary's, regenerated with an added f projector that was set by agreement with VASP.", "Sm's empty 4f level may really lie below the conduction band, and narrow the gap.", "The gap in r²SCAN+rVV10 is usually too narrow, unless a real 4f level lies inside it."], "values": {"electronic_permittivity": 4.96, "refractive_index": 2.23, "principal_refractive_indices": [2.024, 2.321, 2.321], "birefringence": 0.297, "reflectance_below_the_gap": 0.145, "electronic_polarisability_Å3_per_formula_unit": 16.1, "electronic_permittivity_tensor": [[5.39, 0, 0], [0, 5.39, 0], [0, 0, 4.1]], "born_charges_e": [{"site": "K", "mean": 1.24, "tensor": [[1.01, 0, 0], [0, 1.01, 0], [0, 0, 1.71]]}, {"site": "Sm", "mean": 3.54, "tensor": [[4.38, 0, 0], [0, 4.38, 0], [0, 0, 1.87]]}, {"site": "Se", "mean": -2.39, "tensor": [[-2.69, 0, 0], [0, -2.69, 0], [0, 0, -1.79]]}]}, "structure": {"cell": {"a": 4.254, "c": 22.691}, "sites": [["K", "3a", 0, 0, 0], ["Sm", "3b", 0, 0, 0.5], ["Se", "6c", 0, 0, 0.2373]], "relaxed_in": "r²SCAN+rVV10", "starting_structure": "a calculated one from the Materials Project"}, "ground_state": {"method": "r²SCAN+rVV10", "program": "our DFT code", "energy_above_hull_meV_per_atom": 0, "magnetic_order_without_4f_moments": "none"}, "run_times": {"this_property": ["Our DFT code, HSE06 single point (4 atoms, 32 k-points): 16 s on 16 vCPUs (AMD EPYC).", "Our DFT code, HSE06 DFPT permittivity and Born charges with their ground state (4 atoms, 32 k-points, 256-point k-mesh for the field's response in a reduced basis, 400-point k-mesh for the sum of the electric susceptibility, 3×3×3 k-mesh for the exact exchange in that response): 6.4 min on 32 vCPUs (AMD EPYC).", "Together these used 3.5 vCPU-hours."]}}